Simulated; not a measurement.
{"formula": "CuB4O7", "space_group": "Cmcm", "property": "magnetic ordering temperature, exchange couplings and magnons", "method": {"name": "r²SCAN fit to collinear orders' energies, with a classical Monte Carlo", "program": "The DFT code and UppASD 6.0.2", "known_error": "On insulators in our tests, it came within a quarter of the measured ordering temperature for 8 of 17, and was mostly too high."}, "notes": ["The couplings are from the energies of collinear orders, with the relaxed crystal held. 15 runs were made, in cells of up to 48 atoms. The k-meshes have 24 to 75 points.", "The Curie–Weiss temperature is much rougher than an ordering temperature, and can have the wrong sign where couplings compete.", "With the same couplings, quantum spins S would have mean-field and Curie–Weiss temperatures (S + 1)/S times as large as these classical ones.", "The remaining notes are on the crystal's structure and ground state.", "r²SCAN can choose the wrong magnetic order, or give one to a crystal that really has none."], "caution": "Some of these results are doubtful; see the notes after them.", "values": {"neel_temperature_K": null}, "structure": {"cell": {"a": 10.8, "b": 6.475, "c": 5.108}, "sites": [["Cu", "4c", 0, 0.2209, 0.25], ["B", "8e", 0.2031, 0, 0], ["B", "8g", 0.1139, 0.6869, 0.25], ["O", "4c", 0, 0.576, 0.25], ["O", "8g", 0.2205, 0.5226, 0.25], ["O", "16h", 0.127, 0.1834, 0.5201]], "relaxed_in": "r²SCAN", "starting_structure": "a calculated one from the Materials Project"}, "ground_state": {"method": "r²SCAN", "program": "dft", "energy_above_hull_meV_per_atom": 25, "magnetic_order": "antiferromagnetic"}, "notes_on_the_results": {"notes": ["This fit gave KCuF₃ five times its measured temperature, so with spins on Cu none of the figures below is given as a value.", "They are fitted to E = −Σ J e·e over pairs of unit vectors, so a positive J favours parallel spins. There are 6 couplings, out to 6.5 Å, which take in those of longer bonds. Of the couplings, 3 are too small to tell from none, and taken as none. The fit misses the energies by 0.11 meV per spin, where those energies span 12 meV per spin. The spins are Cu 1.0 μB, by the orders' net moments.", "The chief couplings in meV, each with the first atom's number of such neighbours and how their spins lie: Cu–Cu −1.13 (2 at 3.83 Å, half opposed), −5.11 (2 at 5.11 Å, opposed), −0.11 (4 at 6.30 Å, opposed).", "All of one atom's couplings add up to: Cu +10.7 meV. In such a sum each counts as positive where it favours this order. In the model, parallel spins lie 12 meV per spin above this order, with the structure held.", "This order isn't quite stable in the model, but cooling it in UppASD finds nothing that is lower by a thousandth of its energy.", "In a classical Monte Carlo (UppASD) it orders at 9.8 K, against 41 K in mean field. In one direction the order has next to no stiffness, so the Monte Carlo's figure depends much on the shape of the sample that was simulated, and isn't given as a value. The Curie–Weiss temperature is −50 K.", "Since this order isn't stable in the model, it has no magnons.", "The remaining notes are on the crystal's structure and ground state.", "Without a U, the gap in r²SCAN of a compound with moments on an open d shell can be several times too narrow."]}, "run_times": {"this_property": ["r²SCAN single point, 13 runs (48 atoms, spin-polarised): from 7 s (36 k-points) to 27 s (32 k-points) on 16 vCPUs, summing to 3.2 min.", "r²SCAN single point, 2 runs (24 atoms, 75 k-points, spin-polarised): 17 to 26 s each on 4 vCPUs (AMD EPYC).", "UppASD, classical Heisenberg Monte Carlo temperature scan with the model's ground state (4 spins and 16 couplings per cell, supercells of some thousands of spins): 28 s on 16 vCPUs (AMD EPYC).", "Together these used 62 vCPU-minutes."]}}